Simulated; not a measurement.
{"formula": "V4O5F7", "space_group": "P1", "property": "orbital make-up of the electronic states", "method": {"name": "r²SCAN+U (U = 1 eV on V), with Löwdin's projections of the states", "program": "our DFT code", "known_error": "In our tests on eleven compounds of Cr to Ni, VASP's U, which acts on other orbitals than our DFT code's, gave the d states 1 to 9 points more of the valence edge, in one made the lowest empty state another band's, and moved the d states' centre up by up to 0.4 eV and the anion's p down by up to 0.6 in the five where those were compared, while another choice of orbitals often changes a share by 10 to 60% of itself."}, "notes": ["Our DFT code projects the states on free atoms' orbitals, made orthogonal by Löwdin's method, and our own script averages over energy, so counts and shares are approximate.", "A shell's centre is the mean energy of the middle 80% of its filled states, over all its element's atoms, and its marks are the means around their 10% and 90% points. Its count includes its share of the bonds, so a formally empty shell has one too.", "What a shell has below the lowest energy that is counted, as in the 2s bands of N, O and F, is left out, so its count can be short.", "Energies are from the valence-band top, and states are counted down to −12 eV. A shell may have gaps between its marks, so its centre is a mean and needn't be a level. Weight in a distant band can pull a mark far out, and the centre too.", "The U lowers the filled states of the shell that it acts on and raises the empty ones, so these figures depend on its size.", "The shares of the highest filled and the lowest empty state are means over any states that are degenerate with them. Those within 0.3 eV can differ, since a flatter band nearby can outweigh that state.", "The rest of the states lies in shells that aren't named, such as most elements' outer s, or in no orbital, as between the atoms. Most metals' empty p shells aren't projected on, so their neighbours' counts and shares take in part of that weight.", "The remaining notes are on the crystal's structure and ground state.", "In our tests on five chlorides and bromides, the gap in r²SCAN with a U was up to 1.5 eV too narrow. We have tested no fluoride, whose gap may be several eV too narrow.", "r²SCAN+U can choose the wrong magnetic order, or give one to a crystal that really has none.", "A U can give moments to a compound with one d electron that really has none, as it does the metal SrVO₃, and VO₂, whose ions really pair."], "caution": "The crystal's structure or ground state is in some doubt; see the notes after the results.", "values": {"filled_shells": {"V 3d": {"electrons_per_atom": 2.9, "centre_eV": -3.82, "lower_mark_eV": -6.3, "upper_mark_eV": -0.2}, "O 2p": {"electrons_per_atom": 4.6, "centre_eV": -3.5, "lower_mark_eV": -5.6, "upper_mark_eV": -2.2}, "F 2p": {"electrons_per_atom": 5.6, "centre_eV": -4.9, "lower_mark_eV": -6.5, "upper_mark_eV": -3.1}}, "shares_within_0.3_eV_of_the_valence_band_top_percent": {"V 3d": 80, "F 2p": 16, "O 2p": 2, "the rest": 2}, "shares_within_0.3_eV_of_the_conduction_band_bottom_percent": {"V 3d": 74, "O 2p": 19, "F 2p": 4, "the rest": 2}, "shares_of_the_highest_filled_state_percent": {"V 3d": 77, "F 2p": 20, "O 2p": 1, "the rest": 2}, "shares_of_the_lowest_empty_state_percent": {"V 3d": 75, "O 2p": 19, "F 2p": 4, "the rest": 2}}, "structure": {"cell": {"a": 5.074, "b": 5.25, "c": 7.391, "alpha": 92.66, "beta": 89.9, "gamma": 90.77}, "sites": [["V", "1a", 0, 0, 0], ["V", "1a", 0.0219, 0.9692, 0.4971], ["V", "1a", 0.4785, 0.4702, 0.9218], ["V", "1a", 0.5227, 0.4709, 0.4191], ["O", "1a", 0.0878, 0.9631, 0.7088], ["O", "1a", 0.1995, 0.2571, 0.0028], ["O", "1a", 0.4209, 0.4659, 0.7077], ["O", "1a", 0.5906, 0.4742, 0.2068], ["O", "1a", 0.9189, 0.9763, 0.2095], ["F", "1a", 0.1939, 0.6579, 0.4117], ["F", "1a", 0.2904, 0.7705, 0.0051], ["F", "1a", 0.3239, 0.1543, 0.4112], ["F", "1a", 0.6905, 0.7844, 0.5041], ["F", "1a", 0.7003, 0.1644, 0.9136], ["F", "1a", 0.7983, 0.6826, 0.9183], ["F", "1a", 0.8222, 0.2843, 0.504]], "relaxed_in": "r²SCAN+U (U = 1 eV on V)", "starting_structure": "a calculated one from the Materials Project"}, "ground_state": {"method": "r²SCAN+U", "program": "our DFT code", "energy_above_hull_meV_per_atom": 25, "magnetic_order": "antiferromagnetic", "kind_of_order_is_decided_in_this_method": false}, "notes_on_the_results": {"notes": ["The remaining notes are on the crystal's structure and ground state.", "Another structure of this formula, one from the Materials Project in space group P1 too but with its atoms arranged differently, lies 20 meV per atom below the crystal.", "The magnetic order is undecided, since the lowest states are too close to rank with confidence.", "The electrons with a U may settle in several states, and this is the lowest that a search found in this cell."]}, "run_times": {"this_property": ["Our DFT code, r²SCAN+U single point with density of states (32 atoms, 4×4×4 k-mesh, 8×8×8 k-mesh for the density of states, spin-polarised): 14 min on 16 vCPUs (Intel Xeon)."]}}